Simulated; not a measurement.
{"formula": "ScB2", "space_group": "P6/mmm", "property": "the elastic constants, and the bulk, shear and Young's moduli", "method": {"name": "small strains, starting from the crystal as relaxed in LDA", "program": "our DFT code", "run_in": "LDA", "as_run": ["Our DFT code strained the relaxed crystal, in LDA."], "in_general": "The cell is strained slightly along each independent direction, its atoms are relaxed, and the elastic constants are read from the stresses, in the ground state's own method and magnetic order. The moduli are Hill's means for a dense polycrystal at 0 K. They say how a perfect crystal gives at first, and nothing of when it yields or breaks. Our DFT code, VASP or ABINIT gives the forces and stresses, and our own scripts fit the constants to them. Outside our DFT code they also relax the atoms, and they correct VASP's stress for its cutoff."}, "notes": ["Our DFT code strained the relaxed crystal, in LDA."], "values": {"bulk_modulus_in_GPa": 212, "shear_modulus_in_GPa": 213, "Young's_modulus_in_GPa": 478}, "structure": {"cell": {"a": 3.099, "c": 3.456}, "sites": [["Sc", "1a", 0, 0, 0], ["B", "2d", "1/3", "2/3", 0.5]], "relaxed_in": "LDA", "starting_structure": "a measured one from the Crystallography Open Database"}, "notes_on_the_results": {"notes": ["Elastic constants in GPa (atoms relaxed under strains of about 2%, x along a and y in the plane of a and b): C₁₁ = 538, C₁₂ = 55.4, C₁₃ = 81.5, C₃₃ = 405, C₄₄ = 205.", "A polycrystal, by Hill's mean: bulk modulus 212 GPa, shear modulus 213 GPa, Young's modulus 478 GPa, Poisson's ratio 0.12."]}, "run_times": {"this_calculation": ["Our DFT code, LDA relaxation in a fixed cell for the elastic constants, 2 runs (3 atoms, 12,096 k-points, 1 step): 3 to 5 s each on 4 vCPUs.", "Our DFT code, LDA relaxation in a fixed cell for the elastic constants, 2 runs (3 atoms, 12,096 k-points, 3 steps): 9 to 14 s each on 16 vCPUs.", "Together these used 6.7 vCPU-minutes."]}}